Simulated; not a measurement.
{"formula": "TlGeI3", "space_group": "Pnma", "property": "relaxed structure and formation energy", "method": {"name": "r²SCAN+rVV10", "program": "our DFT code"}, "notes": ["The values with spin–orbit coupling rest on a further run, with no atom moved. All the others leave it out. In our tests on six compounds, our DFT code and VASP differed by 0.01 eV per atom on average in the coupling's effect on the formation energy.", "The hull is built from a list of measured and predicted phases of these elements, in the same method. Most of those were relaxed by a learned potential and then loosely by DFT, which in a few left the potential's cell as it was.", "Without spin–orbit coupling, which lowers free atoms of Tl, Pb, Bi and Po, the cohesive energy is too high.", "A label such as I1 counts that element's sites, in the structure's order.", "The formation energy is relative to hcp Tl, diamond Ge and solid I₂.", "Without spin–orbit coupling, the gap in r²SCAN+rVV10 of a halide of Tl or Pb is typically about 10% too narrow.", "With spin–orbit coupling a gap in r²SCAN+rVV10 is usually too narrow, so it needn't be nearer the real one than the gap without."], "caution": "Some of these results are doubtful; see the notes after them.", "values": {"formation_energy_eV_per_atom": -0.484, "energy_above_hull_meV_per_atom": 0, "cohesive_energy_eV_per_atom": 2.64, "band_gap_eV": 2.09, "gap_is_direct": false, "least_direct_gap_eV": 2.17, "density_g_per_cm3": 6.09, "volume_Å3_per_atom": 35.87, "magnetic_order": "none", "formation_energy_with_spin_orbit_eV_per_atom": -0.44, "band_gap_with_spin_orbit_eV": 1.91, "least_direct_gap_with_spin_orbit_eV": 2.0, "dimensions_of_bonding": 3, "is_polar": false, "nearest_neighbours_Å": {"Ge–I": 2.84, "Tl–I": 3.57}, "neighbours": {"Tl": "8 I at 3.57 to 3.72 Å [1 more I at 4.32 Å]", "Ge": "6 I at 2.84 to 3.16 Å [GeI₆ octahedron, uneven bonds, angles 87 to 93°]", "I1": "1 Ge at 2.84 Å and 4 Tl (2 at 3.58 and 2 at 3.68 Å)", "I2": "2 Ge at 3.01 Å (93° apart) and 3 Tl (2 at 3.59 and 1 at 3.72 Å)", "I3": "3 Ge (2 at 3.00 and 1 at 3.16 Å) and 1 Tl at 3.57 Å"}, "lowest_mixture_of_other_formulas": [{"formula": "Tl4GeI6", "space_group": "P4/mnc", "share_of_atoms": 0.55, "formation_energy_eV_per_atom": -0.622, "structure_is_from": "the Materials Project"}, {"formula": "GeI2", "space_group": "R-3m", "share_of_atoms": 0.45, "formation_energy_eV_per_atom": -0.307, "structure_is_from": "the Materials Project"}], "energy_above_that_mixture_meV_per_atom": -3}, "structure": {"cell": {"a": 10.13, "b": 4.364, "c": 16.224}, "sites": [["Tl", "4c", 0.0629, 0.25, 0.172], ["Ge", "4c", 0.3375, 0.25, 0.9406], ["I", "4c", 0.2083, 0.25, 0.7853], ["I", "4c", 0.3364, 0.25, 0.5082], ["I", "4c", 0.4788, 0.25, 0.114]], "relaxed_in": "r²SCAN+rVV10", "before_relaxation": {"source": "a calculated one from the Materials Project", "space_group": "Pnma", "cell": {"a": 10.41, "b": 4.455, "c": 16.567}, "sites": [["Tl", "4c", 0.0655, 0.25, 0.1737], ["Ge", "4c", 0.335, 0.25, 0.9419], ["I", "4c", 0.2061, 0.25, 0.7883], ["I", "4c", 0.3352, 0.25, 0.5085], ["I", "4c", 0.485, 0.25, 0.1113]]}}, "notes_on_the_results": {"notes": ["DFT reaches this structure both by itself and after a learned potential has taken the relaxation's first steps. No distortion of lower symmetry was looked for, except any that an order of spins or orbitals brings, so the crystal may be unstable against one.", "Through its 8 I, Tl shares faces with 2 Tl, edges with 4 Tl and 5 Ge, and corners with 4 Tl and 3 Ge. Through its 6 I, Ge shares edges with 5 Tl and 4 Ge, and corners with 3 Tl.", "Only estimates put some other structures of this formula higher, so one may still be lower. They rest partly on a stored DFT result in our DFT code's r²SCAN, shifted by a fit to the scale of our DFT code's r²SCAN+rVV10, and partly on a structure that a learned potential relaxed, and DFT didn't. The nearest are in space groups Cmcm and Cm, and are estimated to lie about 10 and 50 meV per atom higher.", "The relaxed crystal is itself among the listed phases, one from the Materials Project, and the Materials Project or the COD lists a sample in its space group.", "No moments survive from a start with parallel spins.", "The band gap is indirect, from a point near k = (0, 0.17, 0) to a point near k = (0.48, 0, 0). The least direct gap lies at a point near k = (0.42, 0, 0). Here k is in the reciprocal axes of the conventional cell.", "Its band edges weren't searched for again with spin–orbit coupling, so its gap with that may be too wide."], "on_the_method": {"known_error": "On compounds with a large volume per atom in our tests, it missed measured formation enthalpies by 0.06 eV per atom and volumes by 1.7% on average. Its competing phases and elements may have used any of our builds. Put on one zero, their energies agreed within 0.13 meV per atom in nine of ten, but about one magnetic run in fifty ended in another state."}}, "run_times": {"relaxation_and_ground_state": ["Our DFT code, r²SCAN+rVV10 single point, 2 runs (20 atoms): 16 s (8 k-points) and 40 s (16 k-points, spin-polarised) on 4 vCPUs (AMD EPYC).", "Our DFT code, r²SCAN+rVV10 single point (20 atoms, 16 k-points, spin-polarised): 15 s on 16 vCPUs (AMD EPYC).", "Our DFT code, r²SCAN+rVV10 relaxation, 4 runs (20 atoms): from 12 s (8 k-points, 5 steps) to 23 s (16 k-points, 9 steps) on 16 vCPUs (AMD EPYC), summing to 64 s.", "Our DFT code, r²SCAN+rVV10 single point with band energies, 3 runs (20 atoms, 16 k-points): from 9 s (bands at 7 k-points) to 21 s (bands at 38 k-points) on 16 vCPUs (AMD EPYC), summing to 49 s.", "Our DFT code, r²SCAN+rVV10+SOC single point with band energies (20 atoms, 8 k-points, bands at 14 k-points): 33 s on 16 vCPUs (AMD EPYC).", "Together these used 47 vCPU-minutes."]}}